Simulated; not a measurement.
{"formula": "Ca2AlSbO6", "space_group": "P2_1/c", "property": "band gap", "method": {"name": "HSE06, without phonons or spin–orbit coupling, but for the values that name the coupling", "program": "dft"}, "notes": ["The change that spin–orbit coupling makes to the gap is from HSE06 made self-consistent with it.", "Coordinates of k are in the reciprocal axes of the conventional cell."], "values": {"band_gap_eV": 5.14, "gap_type": "indirect", "valence_top_at": "zone-boundary point k = (0.5, 0.5, −0.5)", "conduction_bottom_at": "Γ", "least_direct_gap_eV": 5.24, "least_direct_gap_at": "Γ", "band_gap_with_spin_orbit_eV": 5.15, "least_direct_gap_with_spin_orbit_eV": 5.25}, "structure": {"cell": {"a": 5.354, "b": 5.417, "c": 9.285, "beta": 125.07}, "sites": [["Ca", "4e", 0.2407, 0.0394, 0.7493], ["Al", "2a", 0, 0, 0], ["Sb", "2d", 0.5, 0, 0.5], ["O", "4e", 0.1662, 0.2148, 0.4601], ["O", "4e", 0.2464, 0.7075, 0.4603], ["O", "4e", 0.322, 0.0185, 0.2457]], "relaxed_in": "r²SCAN", "starting_structure": "a calculated one from the Alexandria database"}, "ground_state": {"method": "r²SCAN", "program": "dft", "energy_above_hull_meV_per_atom": 0, "band_gap_eV": 4.13, "band_gap_with_spin_orbit_eV": 4.13, "magnetic_order": "none"}, "notes_on_the_results": {"on_the_method": {"known_error": "In our tests on crystals other than halides to which it gave 4 to 6 eV, HSE06 missed 14 measured band gaps by 0.4 eV on average, nearly always too narrow, and 28 edges of absorption by as much, either way."}}, "run_times": {"this_property": ["HSE06 single point with band energies, 2 runs (20 atoms): 18 s (18 k-points, bands at 1 k-point) and 20 s (24 k-points, bands at 4 k-points) on 16 vCPUs (AMD EPYC).", "HSE06+SOC single point with band energies (20 atoms, 18 k-points, bands at 1 k-point): 1.8 min on 16 vCPUs (AMD EPYC).", "Together these used 39 vCPU-minutes."]}}